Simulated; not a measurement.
{"film": "Cu", "face": "Cu(111)", "precursor": "Cu(hfac)2", "co_reactants": ["CH3CH(CH3)OH"], "abbreviations": {"Hhfac": "hexafluoroacetylacetone (enol), C5H2O2F6", "hfac": "hexafluoroacetylacetonate, C5HO2F6"}, "about": "A calculated cycle of thermal atomic layer deposition (ALD), in growth on one face of the film itself, so it says nothing of nucleation on another material. Its values are calculated, and use a measurement only where they say so. The precursor and the process may never have been tried, and volatility wasn't calculated. * marks an adsorbed species, (g) a gas and (s) a solid. Formulas show which atoms are joined, and no multiple bonds.", "caveat": "In rev-vdW-DF2's tests of this slab with Cl, CO and an adatom, a finer k-mesh than the energies' moved an energy of adsorption by up to 0.02 eV (1.4%), a wider cell (where the site was the same) by 0.03 eV (2.2%), and more held layers by 0.04 eV (3.0%), where the percentages are of those energies' mean size.", "series": ["Thermal ALD on Cu(111) with CH3CH(CH3)OH, in which the metal's precursor changes", "Thermal ALD on Cu(111) from Cu(hfac)2, in which the co-reactant changes", "Thermal ALD from Cu(hfac)2 and CH3CH(CH3)OH, in which the film or its face changes"], "conditions": "Cu(hfac)2 at 10 Pa for 2 s, then CH3CH(CH3)OH at 100 Pa for 10 s, each followed by 5 s in vacuum.", "method": {"slab": "The slab was cut from the crystal at rev-vdW-DF2's lattice (a = 3.608 Å), and is 6.2 Å thick, with its lowest 50% of atoms held.", "dft": "Plane-wave PAW DFT in our DFT code. Each adsorbed fragment and each step was calculated alone on a slab about 11 to 14 Å wide. Learned potentials proposed poses and paths, and rev-vdW-DF2 gave the structures and the adsorbates' harmonic vibrations. r²SCAN+rVV10, optB88-vdW and RPBE are single points on those. optB88-vdW is close kin to rev-vdW-DF2, so their agreement shows little. RPBE has no dispersion, and can leave a molecule unbound on those structures, which acts as a false barrier to its landing, so its kinetics means little for bulky precursors.", "network": "The steps were listed by rule: the loss of each ligand, the scissions of small fragments, chosen transfers of H and of ligands, and the ways to volatile products. A step outside that list may be faster. A metal complex or silane that any of our cycles doses is taken only in the pose in which it lands, even where a step makes it on the face. Some have a form that is lower by 0.2 to about 2 eV, so such a step can be far too slow. A larger ligand breaks down only by the one or two routes that a rough search with the learned potential PET-MAD found easiest, and takes H in one order. That choice matters: for one Ru precursor, adding other cycles' carbon fragments cut the growth 7 to 600 times, and the precursor's own deposition thousands of times.", "rates": "Harmonic transition-state theory, on the adsorbates' own modes less a saddle's lowest, with those under 50 cm⁻¹ raised to that, and ideal gases with their full entropy. There's no tunnelling, and equivalent paths count once. Diffusion and a molecule's landing in its adsorbed state are assumed to have no barrier. An atom joins or leaves a solid, with no barrier, as a bare adatom. On a flat face a lone one usually lies well above the solid, so the last ligand may leave more easily at a real step or island. A metal atom can also do so with one of the face's O, as at a kink, and in a further run with one halogen. Either can give etching, which may or may not be real. Where DFT's layers of a compound film's own elements, or of Al or Zn, gather into islands, atoms also pass straight between those and the solids, which can speed etching as well as growth, though a step's values are a lone adatom's. Other atoms first have to leave theirs.", "simulation": "Our own mean-field rate equations, with 15 sites a nm² and nothing fitted to measurements, ran from the clean face for up to 100 cycles. Residues can go on building up for thousands, so even a growth that isn't marked as still changing may later fall, or stop. By-products never return, one with a metal, Si or B but no C or H leaves no faster than its vapour pressure in that functional allows (where it isn't also a reactant, and the calculated solids and 100 Pa of O2 can make it up; RPBE's is often many powers of ten above the others', and can give false etching), and the face keeps its structure. In a cycle, residues stay on top and block the face, and a solid that their chemical potentials favour is only noted. The precursor was also run by itself, on the steps that all its cycles on this face share, and once more with its metal's carbides, nitrides, oxides and phosphides free to grow and one atomic layer of the film within reach. Any carbon of its own can also become graphite, with no barrier, in a third such run, and in no other. In those three its own O, and its N except on a nitride, are crowded as its other fragments are. No other solid has a surface of its own, so the model can miss the growth of an oxide that ends a real window. The cycles ended sooner only where they repeated exactly, or were very slow to integrate. Any others are marked as still changing if their deposit varied by over 5% plus 0.005 atoms a nm² in the last 30, unless they swing. A swing's mean can depend on the time steps. Bare foreign adatoms that are under 1e-20 a site name no solid, unless the face also holds islands of them, or bare carbon chains.", "crowding": "A fragment's binding weakens as in DFT's layers of it, or of one with the same two or more atoms other than H, and steeply beyond the densest, which a small cell can make too sharp for a large ligand. Any other, and NH3, is raised by the layer's spreading pressure times its van der Waals footprint, and if it's volatile by at most its binding. Any attraction in DFT's layers is left out, unless single atoms gather into islands. A gas with a calculated vapour pressure counts as volatile above 1e-4 Pa, a sharp switch that can itself start or stop the growth. Only this cycle's own layers lend their curves, so another cycle on this face may crowd the same fragment differently. A molecule that may lie on top of the layer takes almost no room, so one that evaporates slowly can pile up past a layer. A metal complex's saddle is raised as its reactants are, and any other by the mean of its two sides. There are no hydrogen bonds between unlike species, so NH3 and H2O are hindered too much. In 5678 of our rev-vdW-DF2 calculations of a fragment or a saddle in a layer of another, made after this rule was chosen, the mean rise was 0.52 eV, and 0.80 eV by this rule, whose mean error was 0.50 eV (77% of the rises' mean size). 40% of those layers were of O, CO, Cl or F, and 75% on pure metals. A full layer can jam, since a step's products need their whole size in it, which can give a false lack of growth. Growth can be very sensitive to those sizes: making one residue 7% smaller cut one cycle's a hundredfold, and giving fragments that differ only in H their own sizes, in place of one, moved some onsets by over 200 K, in several functionals alike. The model also assumes that H crowds only H, that bare metal atoms crowd only each other, that a co-reactant's own O, N, halogen, Si, B, Al or Zn species crowd only each other (but for O beside a halide or oxide precursor), and that all the rest crowd each other. In DFT's layers those groups do crowd each other. The assumption stands in for a real layer's defects and for reactions on top of it, so the groups' amounts can add up to more than a real face holds. One further run has a single group. Where a layer was calculated in two cells, and its lone fragment binds more strongly in the wider one than in the narrower, that gain is left out, as is any smaller repulsion."}, "checks_against_measurements": ["This model missed our pass mark against published processes (70% of each outcome right, and temperatures within 50 K, better than guessing their median and 75% in order). So did an earlier version, whose cases guided its changes. It ran at its own doses, on flat faces, and is fitted to no case, but wasn't built blind to any. Growth counted, self-limited or not, at any temperature that the paper tried, unless one foreign solid stayed favoured. The figures are rev-vdW-DF2's. Its new cases are too few for a pass. Of 6 processes that grew the metal, it grew it in 3, but all of those are just old cases with one more dose. In 6 that grew an oxide or a nitride, it grew no metal, but nothing else either. For 7 precursors, its temperatures of decomposition were a mean 219 K from the published ones (42% of the absolute temperature; +162 K with its sign), or 120 K (23%; +40 K) if their carbon can become graphite, against 85 K for guessing their median. Many of the published ones are only upper bounds, and one is disputed. On the old cases, which are no test of the changes, it grew the metal in 19 of the 24 that did (RPBE in 4, and rev-vdW-DF2 in 2 if every adsorbate crowds every other), and wrongly in 3 of the 11 that didn't. It was off by 78 K (16%; +58 K) in 18 lowest reported temperatures of growth, against 47 K for guessing, and by 267 K (50%; +255 K) in 8 of decomposition, or 126 K (24%; +37 K) with graphite, against 86 K. Temperatures outside 50 to 650 °C count as those ends, and without graphite 9 of the 15 precursors didn't decompose below 650 °C. Most of the processes that grew the metal burn the ligands of Ru, Rh or Ir, and none confirms the model's growth from a chloride, or of a silicide or an aluminide.", "The model also missed our pass mark on published processes for Co, Cu, Ni, Pt, W and four nitrides, with no silicide or aluminide among them. They were listed beforehand, but the model was then changed after runs on closely related cycles, and a few weren't calculated. In rev-vdW-DF2 it grew the metal in 13 of 15 that did (7 if every adsorbate crowds every other, and 4 in RPBE), though two of those were only a Cu precursor's own decomposition. The count stayed at 13 until more of nitrogen's steps were added, which made it 14, but that came after these results had been seen, so the gain is no test. It grew the metal in just 2 of 12 more that had been set aside as poorer tests. It grew a conducting nitride in 2 of 10 that did, and only from 450 °C. Of 28 that gave an oxide, another nitride or nothing, it wrongly grew the conductor in 11 (4 with that crowding), and nothing in 14. With O₂ or O₃ as the only co-reactant, all 12 processes of Co, Cu, Ni and W really gave oxides, but it gave the metal in 7. It was off by a mean 122 K (23% of the absolute temperature; +89 K with its sign) in 11 lowest reported temperatures of growth, most of all on the nitrides, against 79 K for guessing their median. In 11 temperatures of decomposition, many only bounds and none on Cu or Ni, it was off by 264 K (51%; +264 K), or 135 K (26%; +84 K) with graphite, against 66 K. Those figures count as 650 °C the 2 that didn't grow below that, and the 7 that didn't decompose (1 with graphite).", "Against the tabulated enthalpies of 26 whole reactions of 12 precursors (halides, carbonyls and RuO₄), for each molecule of precursor, the mean absolute error was 1.57 eV (47% of the mean size) in rev-vdW-DF2, 1.59 (47%) in r²SCAN+rVV10, 1.94 (57%) in optB88-vdW and 1.76 (52%) in RPBE. Every one was too far uphill in every method, so the methods' spread doesn't show this error. VASP repeated three of them in all but RPBE, and was a further 0.05 to 0.36 eV uphill (2% to 13% of the error). In rev-vdW-DF2, 93 differences between them of over 0.3 eV (5.1 on average) were 15% off, and 95% had the right sign. So rev-vdW-DF2 missed our pass mark (0.5 eV and 15%). For 3 that burn two precursors' ligands, the mean absolute error was 5.53 eV (8.9% of the mean size) in rev-vdW-DF2, 4.46 (7.1%) in r²SCAN+rVV10, 5.67 (9.1%) in optB88-vdW and 4.88 (7.8%) in RPBE. So rev-vdW-DF2 missed our pass mark (the same).", "Against 15 barriers of small molecules on Ru, Rh, Ir and NiAl, derived from measurements (three are those of functionals that match molecular beams, one of them RPBE), the mean absolute error was 0.41 eV (46% of the mean size) in rev-vdW-DF2, 0.50 (55%) in r²SCAN+rVV10, 0.35 (39%) in optB88-vdW and 0.16 (18%) in RPBE. On average rev-vdW-DF2 put the 7 from the gas 0.56 eV (77%) too low, the 5 splittings on the surface 0.29 eV (31%) too low and the 3 recombinations 0.28 eV (22%) too high. In rev-vdW-DF2, 29 differences between them of over 0.2 eV (0.87 on average) were 58% off, and 86% had the right sign. So rev-vdW-DF2 missed our pass mark (0.2 eV and 25%, with differences under 50% off and 85% right in sign). RPBE met it. Trends between faces are barely tested. No measured case had a halogen, a precursor or a large ligand, or was on Mo or a silicide.", "Against 9 binding energies of H, O and small molecules on Ru, Rh and Ir, derived from measurements, the mean absolute error was 0.33 eV (29% of the mean size) in rev-vdW-DF2, 0.49 (43%) in r²SCAN+rVV10, 0.33 (29%) in optB88-vdW and 0.29 (25%) in RPBE. In rev-vdW-DF2, all of them were too strong. RPBE's error is mostly that of NH₃ and two alkanes, which it binds too weakly or not at all. In rev-vdW-DF2, 7 differences between them of over 0.2 eV (0.61 on average) were 25% off, and 100% had the right sign. So rev-vdW-DF2 missed our pass mark (0.2 eV and 25%, with differences under 50% off and 85% right in sign). Trends between faces are barely tested. No measured case had a halogen, a precursor or a large ligand, or was on Mo or a compound."], "this_network": {"fragments": 88, "steps": {"with a saddle": 121, "with an estimated top": 1, "dropped, since a fragment of theirs falls apart by itself": 1}, "layers": 12}, "how_steps_are_given": "Each functional's list is the reaction energy and the barrier (electronic, in eV), and log10 of the rate constant per second at 200, 300 and 400 °C. All are for the bare face, and count from reactants that lie apart, so crowding changes them. A rate is the constant times each reactant's coverage, and a landing's is for one site at its dose's pressure. The bonds and the prefactor are rev-vdW-DF2's, and the prefactor goes with the electronic barrier at 300 °C. The lists of fastest steps rank only scissions, chosen transfers and desorption, and not additions or most other reverse steps, which may be faster.", "cycle": {"simulation": "rev-vdW-DF2's at 400 °C", "outcome": "no growth of Cu, with solid C favoured", "route": "A closed route for one unit of film, which doesn't run at any useful rate. It's pieced together from the commonest steps in any of that simulation's cycles, with a preference for taking up a co-reactant and for ordinary by-products.", "net": {"reaction": "Cu(hfac)2(g) + CH3CH(CH3)OH(g) → Cu(s) + 2 Hhfac(g) + CH3C(CH3)O(g)", "electronic energy, and free energy at 200, 300 and 400 °C with each gas at 1 bar, in eV": {"rev-vdW-DF2": [-0.32, -1.39, -1.59, -1.79], "r²SCAN+rVV10": [0.07, -1.01, -1.21, -1.41], "optB88-vdW": [-0.16, -1.24, -1.44, -1.64], "RPBE": [-0.4, -1.47, -1.67, -1.87]}, "agreement": "The functionals agree on the sign at 300 °C, where they differ by up to 0.46 eV, or 31% of its mean size.", "by_other_methods": {"about": "Enthalpy at 298 K, partly from measurement. The gases and the solid's free atoms are in each method, in Gaussians, with rev-vdW-DF2's vibrations. The atoms condense by their elements' measured enthalpies of sublimation (CRC Handbook, 2000), and a compound forms from its elements in rev-vdW-DF2. It has no spin–orbit coupling, whose lowering of a heavy atom would put deposition further downhill. No rate or simulation uses it. Against the tabulated enthalpies of 12 reductions of gaseous halides and oxides by H₂, the mean absolute error was 0.46 eV (20% of the mean size) in ωB97M-V, 0.55 (23%) in ωB97M(2) and 0.35 (15%) in CCSD(T). So ωB97M-V missed our pass mark (0.5 eV and 15%). On the 26 reactions by which the slabs' methods were checked, the mean absolute error was 0.72 eV (21% of the mean size) in ωB97M-V, 0.85 (25%) in ωB97M(2) and 0.32 (9.4%) in CCSD(T). On the 3 that burn ligands, the mean absolute error was 1.68 eV (2.7% of the mean size) in ωB97M-V, 1.68 (2.7%) in ωB97M(2) and 0.32 (2.1%) in CCSD(T) (on the 1 that gave a value). No scored case had Rh or Ir.", "enthalpy_at_25_°C_eV": {"ωB97M-V": -0.06, "ωB97M(2)": -0.15}}}, "doses": [{"dose": "Cu(hfac)2", "sum": "2 Cu(hfac)2(g) → 2 Cu(s) + 2 Hhfac(g) + 2 CF3C(O)CC(CF3)O*", "steps": [{"step": "Cu(hfac)2(g) → Cu(hfac)2*", "times": "2", "rev-vdW-DF2": [-1.65, 0.0, 3.6, 3.5, 3.5], "r²SCAN+rVV10": [-2.08, 0.0, 3.6, 3.5, 3.5], "optB88-vdW": [-2.04, 0.0, 3.6, 3.5, 3.5], "RPBE": [0.42, 0.42, -5.9, -4.9, -4.2]}, {"step": "Cu(hfac)2* → Cu(hfac)* + hfac*", "times": "2", "rev-vdW-DF2": [0.04, 0.1, 11.5, 11.7, 11.9], "r²SCAN+rVV10": [-0.01, 0.11, 11.4, 11.6, 11.8], "optB88-vdW": [0.16, 0.16, 11.6, 11.8, 11.9], "RPBE": [-0.17, 0.04, 12.1, 12.2, 12.3], "bonds_at_the_saddle": "Cu–O 2.46 Å", "log10_prefactor": 12.6}, {"step": "Cu(hfac)* → Cu* + hfac*", "times": "2", "rev-vdW-DF2": [0.62, 0.69, 5.7, 7.0, 7.9], "r²SCAN+rVV10": [0.56, 0.67, 5.9, 7.1, 8.0], "optB88-vdW": [0.59, 0.63, 6.4, 7.5, 8.3], "RPBE": [1.07, 1.07, 1.6, 3.6, 5.0], "bonds_at_the_saddle": "Cu–O 3.89 Å", "log10_prefactor": 13.0}, {"step": "hfac* → CF3C(O)CC(CF3)O* + H*", "times": "2", "rev-vdW-DF2": [0.37, 1.15, 1.7, 3.6, 4.9], "r²SCAN+rVV10": [0.22, 1.15, 1.8, 3.6, 4.9], "optB88-vdW": [0.46, 1.26, 0.6, 2.6, 4.1], "RPBE": [0.62, 1.3, 0.2, 2.3, 3.8], "bonds_at_the_saddle": "C–H 1.70 Å", "log10_prefactor": 13.7}, {"step": "hfac* + H* → Hhfac*", "times": "2", "rev-vdW-DF2": [0.1, 0.88, 4.4, 6.0, 7.1], "r²SCAN+rVV10": [0.54, 1.17, 1.4, 3.5, 5.0], "optB88-vdW": [0.1, 0.91, 4.1, 5.8, 6.9], "RPBE": [-0.38, 0.68, 6.5, 7.8, 8.6], "bonds_at_the_saddle": "O–H 1.37 Å", "log10_prefactor": 13.7}, {"step": "Hhfac* → Hhfac(g)", "times": "2", "rev-vdW-DF2": [0.47, 0.47, 12.9, 13.1, 13.1], "r²SCAN+rVV10": [0.67, 0.67, 10.7, 11.8, 12.5], "optB88-vdW": [0.66, 0.66, 10.8, 11.9, 12.6], "RPBE": [-0.35, 0.0, 13.0, 13.1, 13.1], "log10_prefactor": 17.2}, {"step": "Cu* → Cu(s)", "times": "2", "reaction_energy_eV": {"rev-vdW-DF2": -0.81, "r²SCAN+rVV10": -0.97, "optB88-vdW": -0.76, "RPBE": -0.7}}]}, {"dose": "CH3CH(CH3)OH", "sum": "Cu(s) + 2 CF3C(O)CC(CF3)O* + CH3CH(CH3)OH(g) → Cu(hfac)2(g) + CH3C(CH3)O(g)", "steps": [{"step": "CH3CH(CH3)OH(g) → CH3CH(CH3)OH*", "rev-vdW-DF2": [-0.54, 0.0, 5.0, 5.0, 4.9], "r²SCAN+rVV10": [-0.72, 0.0, 5.0, 5.0, 4.9], "optB88-vdW": [-0.62, 0.0, 5.0, 5.0, 4.9], "RPBE": [0.18, 0.18, -0.6, -0.1, 0.3]}, {"step": "CH3CH(CH3)OH* → CH3CH(CH3)O* + H*", "rev-vdW-DF2": [-0.13, 1.09, 3.1, 4.8, 6.0], "r²SCAN+rVV10": [-0.41, 1.03, 3.8, 5.4, 6.5], "optB88-vdW": [-0.12, 1.13, 2.7, 4.5, 5.7], "RPBE": [0.24, 1.33, 0.6, 2.7, 4.3], "bonds_at_the_saddle": "O–H 1.40 Å", "log10_prefactor": 14.4}, {"step": "CH3CH(CH3)O* → CH3C(CH3)O* + H*", "rev-vdW-DF2": [0.55, 1.13, 3.2, 5.1, 6.3], "r²SCAN+rVV10": [0.63, 1.18, 2.7, 4.6, 6.0], "optB88-vdW": [0.6, 1.18, 2.7, 4.6, 6.0], "RPBE": [0.22, 1.15, 3.0, 4.9, 6.2], "bonds_at_the_saddle": "C–H 1.72 Å", "log10_prefactor": 15.0}, {"step": "CF3C(O)CC(CF3)O* + H* → hfac*", "times": "2", "rev-vdW-DF2": [-0.37, 0.78, 5.2, 6.7, 7.7], "r²SCAN+rVV10": [-0.22, 0.93, 3.7, 5.3, 6.5], "optB88-vdW": [-0.46, 0.8, 5.0, 6.5, 7.5], "RPBE": [-0.62, 0.67, 6.3, 7.6, 8.4], "bonds_at_the_saddle": "C–H 1.70 Å", "log10_prefactor": 13.5}, {"step": "CH3C(CH3)O* → CH3C(CH3)O(g)", "rev-vdW-DF2": [0.45, 0.45, 12.1, 12.8, 13.1], "r²SCAN+rVV10": [0.64, 0.64, 10.0, 11.0, 11.7], "optB88-vdW": [0.52, 0.52, 11.4, 12.1, 12.7], "RPBE": [-0.22, 0.0, 13.0, 13.1, 13.1], "log10_prefactor": 16.7}, {"step": "Cu(s) → Cu*", "reaction_energy_eV": {"rev-vdW-DF2": 0.81, "r²SCAN+rVV10": 0.97, "optB88-vdW": 0.76, "RPBE": 0.7}}, {"step": "Cu* + hfac* → Cu(hfac)*", "rev-vdW-DF2": [-0.62, 0.06, 11.7, 11.8, 11.9], "r²SCAN+rVV10": [-0.56, 0.12, 11.2, 11.4, 11.5], "optB88-vdW": [-0.59, 0.04, 12.0, 12.1, 12.1], "RPBE": [-1.07, 0.0, 12.4, 12.4, 12.4], "bonds_at_the_saddle": "Cu–O 3.89 Å", "log10_prefactor": 12.4}, {"step": "Cu(hfac)* + hfac* → Cu(hfac)2*", "rev-vdW-DF2": [-0.04, 0.06, 11.8, 11.9, 12.0], "r²SCAN+rVV10": [0.01, 0.12, 11.1, 11.3, 11.5], "optB88-vdW": [-0.16, 0.0, 13.0, 12.9, 12.8], "RPBE": [0.17, 0.21, 10.1, 10.5, 10.8], "bonds_at_the_saddle": "Cu–O 2.46 Å", "log10_prefactor": 12.4}, {"step": "Cu(hfac)2* → Cu(hfac)2(g)", "rev-vdW-DF2": [1.65, 1.65, 0.3, 3.3, 5.3], "r²SCAN+rVV10": [2.08, 2.08, -4.2, -0.5, 2.1], "optB88-vdW": [2.04, 2.04, -3.8, -0.1, 2.4], "RPBE": [-0.42, 0.0, 13.0, 13.1, 13.1], "log10_prefactor": 17.8}]}]}, "competing_reactions": {"fastest_steps_of_each_reactant_and_ligand": {"Cu(hfac)2*": [{"step": "Cu(hfac)2* → Cu(hfac)* + hfac*", "values": "as above"}, {"step": "Cu(hfac)2* + H* → Cu(hfac)* + Hhfac*", "rev-vdW-DF2": [0.15, 5.1, 6.6, 7.7], "r²SCAN+rVV10": [0.53, 1.07, 2.7, 4.6, 6.0], "optB88-vdW": [0.25, 0.87, 4.8, 6.3, 7.4], "RPBE": [-0.54, 0.67, 6.9, 8.1, 8.9], "bonds_at_the_saddle": "Cu–O 2.40 Å, O–H 1.35 Å", "log10_prefactor": 14.0}, {"step": "Cu(hfac)2* → Cu(CF3C(O)CC(CF3)O)(hfac)* + H*", "rev-vdW-DF2": [0.36, 1.22, 1.7, 3.6, 5.0], "r²SCAN+rVV10": [0.08, 1.09, 3.0, 4.7, 5.9], "optB88-vdW": [0.46, 1.32, 0.6, 2.7, 4.2], "RPBE": [0.94, 1.64, -2.8, -0.1, 1.8], "bonds_at_the_saddle": "C–H 1.66 Å", "log10_prefactor": 14.3}, {"step": "Cu(hfac)2* → Cu(hfac)2(g)", "values": "as above"}], "CH3CH(CH3)OH*": [{"step": "CH3CH(CH3)OH* → CH3CH(CH3)OH(g)", "rev-vdW-DF2": [0.54, 0.54, 11.0, 11.8, 12.4], "r²SCAN+rVV10": [0.72, 0.72, 9.0, 10.2, 11.0], "optB88-vdW": [0.62, 0.62, 10.1, 11.1, 11.8], "RPBE": [-0.18, 0.0, 13.0, 13.1, 13.1], "log10_prefactor": 16.6}, {"step": "CH3CH(CH3)OH* → CH3CH(CH3)O* + H*", "values": "as above"}, {"step": "CH3CH(CH3)OH* → CH3C(CH3)OH* + H*", "rev-vdW-DF2": [0.96, 1.33, 0.4, 2.6, 4.1], "r²SCAN+rVV10": [0.82, 1.33, 0.4, 2.6, 4.1], "optB88-vdW": [1.02, 1.39, -0.2, 2.1, 3.7], "RPBE": [1.34, 1.42, -0.5, 1.7, 3.3], "bonds_at_the_saddle": "C–H 2.60 Å", "log10_prefactor": 14.3}], "hfac*": [{"step": "hfac* → CF2C(O)CHC(CF3)O* + F*", "rev-vdW-DF2": [0.14, 0.92, 3.3, 4.9, 6.0], "r²SCAN+rVV10": [-0.16, 0.85, 4.0, 5.5, 6.5], "optB88-vdW": [0.12, 0.87, 3.8, 5.3, 6.4], "RPBE": [0.69, 1.33, -1.2, 1.2, 2.9], "bonds_at_the_saddle": "C–F 1.93 Å", "log10_prefactor": 13.0}, {"step": "hfac* → CF3C(O)CC(CF3)O* + H*", "values": "as above"}]}, "the_precursor_alone": {"about": "One dose and purge of the precursor on the clean face at 400 °C, in rev-vdW-DF2's simulation.", "gases_given_off_less_taken_up_per_nm2": {"Cu(hfac)2(g)": -2.0, "HF(g)": 1.2, "Hhfac(g)": 1.1, "C2H2(g)": 0.13, "H2(g)": 0.056, "C2H4(g)": 0.018}, "left_on_each_nm2": {"CF3C(O)CC(CF3)O*": 2.5, "F*": 0.67, "CCO*": 0.62}, "one_of_its_routes": "Cu(hfac)2(g) → Cu(s) + Hhfac(g) + CF3C(O)CC(CF3)O*", "steps": [{"step": "Cu(hfac)2(g) → Cu(hfac)2*", "values": "as above"}, {"step": "Cu(hfac)2* → Cu(hfac)* + hfac*", "values": "as above"}, {"step": "Cu(hfac)* → Cu* + hfac*", "values": "as above"}, {"step": "hfac* → CF3C(O)CC(CF3)O* + H*", "values": "as above"}, {"step": "hfac* + H* → Hhfac*", "values": "as above"}, {"step": "Hhfac* → Hhfac(g)", "values": "as above"}, {"step": "Cu* → Cu(s)", "values": "as above"}]}, "by_thermodynamics": {"about": "Each reactant's most favourable overall reaction by itself or with the film, whatever its rate, among the calculated solids and this network's gases, by rev-vdW-DF2's free energy at 300 °C.", "Cu(hfac)2": {"reaction": "4 Cu(s) + Cu(hfac)2(g) → 5 CuF2(s) + 8 C(s) + 2 CO2(g) + 2 HF(g)", "electronic energy, and free energy at 200, 300 and 400 °C with each gas at 1 bar, in eV": {"rev-vdW-DF2": [-5.39, -7.35, -7.71, -8.06], "r²SCAN+rVV10": [-7.94, -9.89, -10.25, -10.61], "optB88-vdW": [-6.79, -8.75, -9.11, -9.46], "RPBE": [-3.96, -5.91, -6.27, -6.63]}, "agreement": "The functionals agree on the sign at 300 °C, where they differ by up to 3.98 eV, or 48% of its mean size."}, "CH3CH(CH3)OH": {"reaction": "CH3CH(CH3)OH(g) → 1/2 C(s) + 1/2 CO2(g) + 2 CH4(g)", "electronic energy, and free energy at 200, 300 and 400 °C with each gas at 1 bar, in eV": {"rev-vdW-DF2": [-0.65, -1.7, -1.89, -2.07], "r²SCAN+rVV10": [-0.63, -1.68, -1.87, -2.05], "optB88-vdW": [-0.7, -1.75, -1.94, -2.12], "RPBE": [-0.94, -1.99, -2.18, -2.36]}, "agreement": "The functionals agree on the sign at 300 °C, where they differ by up to 0.31 eV, or 16% of its mean size."}}, "decomposition_in_the_gas": {"method": "Single points in Gaussian bases in our DFT code, on PBE0-D3(BJ) structures, for the single steps that a search with the learned potential OrbMol-v2 found likeliest. Saddles have transition-state theory's rates, and bonds that break without one a ceiling, from rejoining at every collision. The rates are for 10 Pa of the vapour in 100 Pa of N2, and are forward ones alone, so less is lost where the products rejoin. Surfaces, chains and routes of several steps aren't counted, and can be far faster. Against 5 measured rates of silanes' and aluminium alkyls' eliminations at high pressure, the rates were off by a mean factor of 18.1 in ωB97M-V, 19.8 in PBE0-D3(BJ) and 86.0 in r²SCAN-D4. As free-energy barriers, in ωB97M-V, 8 differences between them of over 0.2 eV (0.68 on average) were 29% off, and 100% had the right sign. So ωB97M-V missed our pass mark (tenfold, with differences under 50% off and 85% right in sign). No transition metal's rate was checked, nor the slowing at low pressure. These rates aren't in the simulation.", "Cu(hfac)2": {"fastest_at_400_°C": "Cu(hfac)2 → Cu(hfac) + hfac", "log10 of a ceiling on the calculated channels' forward rate per second at 200, 300 and 400 °C": {"ωB97M-V": [-12.0, -6.1, -2.0], "PBE0-D3(BJ)": [-12.3, -6.5, -2.4], "r²SCAN-D4": [-9.9, -5.6, -2.3], "ωB97M(2)": [-8.6, -3.4, 0.3]}}, "CH3CH(CH3)OH": {"fastest_at_400_°C": "CH3CH(CH3)OH → CH3CHCH2 + H2O", "log10 of the calculated channels' forward rate per second at 200, 300 and 400 °C": {"ωB97M-V": [-16.1, -10.9, -7.3], "PBE0-D3(BJ)": [-15.7, -10.5, -6.9], "r²SCAN-D4": [-14.0, -9.2, -5.6], "ωB97M(2)": [-16.6, -11.3, -7.6], "CCSD(T)": [-16.9, -11.6, -7.8]}}}}, "simulated_growth": {"about": "Simulated every 25 °C. Growth is the metal's atoms a nm² in the last cycle, and counts from 0.15. It's unlimited, as in chemical vapour deposition, if it's over 30 or if a dose of the precursor by itself still deposits over a quarter as much after 200 to 1,900 s of it, on the shared steps, which lack any traps or routes that this cycle's add. That deposit may then still be changing, by tenfold or more. What one reactant deposits otherwise is named at about that share, and etching is a net loss of the metal. Such rates assume an endless supply of gas. Self-limited growth needn't be saturated, since the cycle may clear the residues that stop a reactant by itself. A window is where growth is self-limited, the metal's share of the deposit is within 9 at.% of the film's, the precursor doesn't go on depositing with its residues, and no foreign solid is named. One is named only if it's favoured at the end of every dose (in unlimited growth, of the precursor's), among the elements and the incomplete set of compounds, nearly all binary, that were calculated. The face also has to hold over one atom a nm² of each of its foreign elements, even if only in whole ligands, so a solid may be favoured within a window too. Of several, the one that gains most for each of its atoms is named, though another may be more stable. All four functionals put every checked deposition from a halide, a carbonyl or RuO4 too far uphill, by about half of its enthalpy's mean size, so a lack of growth, or etching, may be false even where they agree.", "doubt": "As the precursor lands, a ligand already lets go of much of its hold on the metal, so its binding includes that, and its first barriers aren't those of the whole molecule. Whether a search finds such a form is partly chance, and can make similar precursors' binding differ by over 2 eV. The precursor's carbon has no sink in the model's main runs, so any that stays shuts the face, and limits the growth by assumption. A lack of deposition by the precursor alone, or a window's upper end, is therefore no sign that it's stable. In the other limit, if its carbon can also become graphite with no barrier, which may be too easy, the precursor alone still stops up to 650 °C in rev-vdW-DF2. Other residues, or fragments that don't reach bare C, can still shut the face, so that is no sign of stability either.", "rev-vdW-DF2": {"outcomes": {"50 to 75 °C": "no growth of Cu", "100 to 650 °C": "no growth of Cu, with solid C favoured"}, "°C": [100, 150, 200, 250, 300, 350, 400], "Cu in a cycle": [0, 0, 0, 0, 0, 0, 0], "Cu from the precursor alone, with no sink for its carbon": [0, 0, 0, 0, 0, 0, 0], "Cu from the precursor alone, if its residues can form solids, and its carbon graphite, with no barrier": [0, 0, 0, 0, 0, 0, 0], "C left in broken ligands by its first dose": [3.1, 10, 14, 14, 14, 14, 14], "at_400_°C_where_the_cycles_give_no_growth": {"left_on_each_nm2": {"CF3C(O)CC(CF3)O*": 2.5, "F*": 0.64, "CCO*": 0.62}, "most_limiting_step": "The face is still slowly filling with C, F and O, of which the doses remove less than they bring."}}, "r²SCAN+rVV10": {"outcomes": {"50 to 100 °C": "no growth of Cu", "125 to 650 °C": "no growth of Cu, with solid C favoured"}, "°C": [100, 150, 200, 250, 300, 350, 400], "Cu in a cycle": [0, 0, 0, 0, 0, 0, 0], "Cu from the precursor alone, with no sink for its carbon": [0, 0, 0, 0, 0, 0, 0], "Cu from the precursor alone, if its residues can form solids, and its carbon graphite, with no barrier": [0, 0, 0, 0, 0, 0, 0], "C left in broken ligands by its first dose": [3.9, 11, 14, 14, 12, 11, 10], "at_400_°C_where_the_cycles_give_no_growth": {"left_on_each_nm2": {"F*": 3.1, "CF3C(O)CC(CF3)O*": 1.6, "CCO*": 1.3}, "most_limiting_step": "The face is still slowly filling with C, F and O, of which the doses remove less than they bring."}}, "optB88-vdW": {"outcomes": {"50 to 100 °C": "no growth of Cu", "125 to 650 °C": "no growth of Cu, with solid C favoured"}, "°C": [100, 150, 200, 250, 300, 350, 400], "Cu in a cycle": [0, 0, 0, 0, 0, 0, 0], "Cu from the precursor alone, with no sink for its carbon": [0, 0, 0, 0, 0, 0, 0], "Cu from the precursor alone, if its residues can form solids, and its carbon graphite, with no barrier": [0, 0, 0, 0, 0, 0, 0], "C left in broken ligands by its first dose": [0.4, 4.8, 12, 14, 14, 14, 13], "at_400_°C_where_the_cycles_give_no_growth": {"left_on_each_nm2": {"CF3C(O)CC(CF3)O*": 2.4, "F*": 0.94, "CCO*": 0.81}, "most_limiting_step": "The face is still slowly filling with C, F and O, of which the doses remove less than they bring."}}, "RPBE": {"outcomes": {"50 to 625 °C": "no growth of Cu", "650 °C": "no growth of Cu, with solid C favoured"}, "°C": [100, 150, 200, 250, 300, 350, 400], "Cu in a cycle": [0, 0, 0, 0, 0, 0, 0], "Cu from the precursor alone, with no sink for its carbon": [0, 0, 0, 0, 0, 0, 0], "Cu from the precursor alone, if its residues can form solids, and its carbon graphite, with no barrier": [0, 0, 0, 0, 0, 0, 0], "C left in broken ligands by its first dose": [0, 0, 0, 0, 0, 0, 0], "at_400_°C_where_the_cycles_give_no_growth": {"left_on_each_nm2": {}, "most_limiting_step": "hfac* → CF3C(O)CC(CF3)O* + H*, in the dose and purge of Cu(hfac)2. Its barrier on the bare face is 1.30 eV. Made ten times faster both ways, it raises the growth a few cycles later from 4.6e-05 to 0.00018, the most of 10 tried that pile up no residue. Over the last 20 of 200 more cycles the mean growth is 0.00013 with that haste, and 4.4e-05 without."}}, "rev-vdW-DF2, if every adsorbate crowds every other": {"50 to 75 °C": "no growth of Cu", "100 to 650 °C": "no growth of Cu, with solid C favoured"}}, "one_simulated_cycle": {"about": "Cycle 100 of rev-vdW-DF2's simulation at 400 °C, on each nm². Only the largest amounts are given.", "doses": [{"dose": "Cu(hfac)2", "gases_given_off_less_taken_up": {}, "left_after_its_purge": {"CF3C(O)CC(CF3)O*": 2.5, "F*": 0.64, "CCO*": 0.62}}, {"dose": "CH3CH(CH3)OH", "gases_given_off_less_taken_up": {}, "left_after_its_purge": {"CF3C(O)CC(CF3)O*": 2.5, "F*": 0.64, "CCO*": 0.62}}]}, "simulated_window_up_to_400_°C": {"rev-vdW-DF2": "none", "r²SCAN+rVV10": "none", "optB88-vdW": "none", "RPBE": "none", "agreement": "No functional has one.", "rev-vdW-DF2, if every adsorbate crowds every other": "none"}}